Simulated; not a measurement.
{"formula": "NiCoVS4", "space_group": "Imma", "property": "Bader charges", "method": {"name": "r²SCAN, with Bader's analysis of the density", "program": "our DFT code", "known_error": "In our tests on over 100 crystals, our DFT code's and VASP's mean charges of an element differed by 0.01 e in the median, and by about 0.3 e at most, in perchlorates, where our DFT code's match a calculation with all the electrons."}, "notes": ["Sites are numbered by element in the order of the structure's list, and are given only where an element's atoms differ by 0.05 e or more.", "A Bader charge is not an oxidation state: in a salt it's usually smaller, and in an alloy it also counts how the atoms share the space.", "Our own script averages the atoms' charges, and gives any maximum of the density on a bond between two like atoms of a non-metal or metalloid to those atoms.", "Electrons between the atoms, as in an electride, count as an atom's unless the density has a maximum there.", "The remaining notes are on the crystal's structure and ground state.", "Without a U, r²SCAN can turn an insulating sulfide or selenide with moments into a metal, as r²SCAN did GaV₄S₈ in our tests, though most such metals had no gap in HSE06 either.", "r²SCAN can give a metal moments that are too large, or that the real one lacks, and can choose the wrong order."], "values": {"mean_charges_e": {"Ni": 0.58, "Co": 0.79, "V": 1.52, "S": -0.72}, "charges_of_unlike_sites_e": {"S1": -0.78, "S2": -0.67}, "mean_basin_volumes_Å3": {"Ni": 12.3, "Co": 9.4, "V": 9.0, "S": 19.4}}, "structure": {"cell": {"a": 6.6, "b": 6.871, "c": 9.534}, "sites": [["Ni", "4e", 0, 0.25, 0.6264], ["Co", "4a", 0, 0, 0], ["V", "4c", 0.25, 0.25, 0.25], ["S", "8h", 0, 0.0049, 0.2407], ["S", "8i", 0.2312, 0.25, 0.0011]], "relaxed_in": "r²SCAN", "starting_structure": "a calculated one from the Alexandria database"}, "ground_state": {"method": "r²SCAN", "program": "our DFT code", "energy_above_hull_meV_per_atom": 65, "magnetic_order": "ferrimagnetic"}, "run_times": {"this_property": ["Our DFT code, r²SCAN single point with Bader charges (14 atoms, 432 k-points, spin-polarised): 44 s on 16 vCPUs (AMD EPYC)."]}}